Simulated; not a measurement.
{"formula": "Ba2MgAu3Zn4", "space_group": "P-4m2", "property": "Mössbauer parameters", "of": {"nucleus": "197Au"}, "method": {"name": "r²SCAN", "program": "dft", "known_error": "Those of linear gold(I) were 11 to 38% too small, and those of square-planar gold(III) up to 1.9 mm/s off, most of all where the measured one is near zero."}, "notes": ["Spin–orbit coupling is left out, which can move the gradients at and beside Au. In our tests it moved some heavy elements' by next to nothing, and Bi's in Bi₂Se₃ by over half.", "The line was fitted to shifts from −1.47 to +2.45 mm/s, so one outside that range may be further off."], "values": {"sites": {"Au1": {"isomer_shift_mm_per_s": null, "quadrupole_splitting_mm_per_s": -0.1, "Vzz_1e21_V_per_m2": -0.94, "asymmetry": 0, "Vzz_axis": "along c"}, "Au2": {"isomer_shift_mm_per_s": null, "quadrupole_splitting_mm_per_s": -1.47, "Vzz_1e21_V_per_m2": -13.6, "asymmetry": 0.28, "Vzz_axis": "along c (towards a neighbouring Zn)"}}}, "structure": {"cell": {"a": 4.445, "c": 11.657}, "sites": [["Ba", "2g", 0, 0.5, 0.2599], ["Mg", "1a", 0, 0, 0], ["Au", "1b", 0.5, 0.5, 0], ["Au", "2g", 0, 0.5, 0.625], ["Zn", "1c", 0.5, 0.5, 0.5], ["Zn", "1d", 0, 0, 0.5], ["Zn", "2g", 0, 0.5, 0.862]], "relaxed_in": "r²SCAN", "starting_structure": "a calculated one from the Alexandria database"}, "ground_state": {"method": "r²SCAN", "program": "dft", "energy_above_hull_meV_per_atom": 70, "magnetic_order": "none"}, "notes_on_the_results": {"notes": ["The parameters are for atoms at rest. Velocities are for the γ ray of 77.3 keV. The splitting has the sign of eQVzz, for the ground level's tabulated quadrupole moment Q of +547 mb (Stone, IAEA, INDC(NDS)-0833, 2021). A site's number counts its element's sites in the structure's order.", "At Au1 the isomer shift comes out as +4.17 mm/s.", "At Au2 the isomer shift comes out as +5.66 mm/s.", "By Löwdin's projections in the DFT code, Au1's d orbitals hold 9.78 electrons, and dxy + dx²−y² − (dxz + dyz)/2 − dz² is +0.01, with z along the axis of Vzz; Au2's d orbitals hold 9.75 electrons, and dxy + dx²−y² − (dxz + dyz)/2 − dz² is −0.01, with z along the axis of Vzz. These counts move charge from anions to cations, so they compare only between sites with like neighbours, and to about 0.03 electron. A positive imbalance makes Vzz more positive, but uneven p orbitals, which aren't counted, often outweigh it.", "The isomer shift is against a source in Pt, from the density at the nucleus by a straight line that is fitted to the measured shifts of 12 sites. It misses those by nearly a fifth of their range, so the shift isn't given as a value."]}, "run_times": {"this_property": ["r²SCAN single point with electric field gradients (10 atoms, 1,620 k-points): 2.0 min on 4 vCPUs (Intel Xeon).", "r²SCAN single point with electric field gradients on a coarser k-mesh as a check (10 atoms, 784 k-points): 37 s on 4 vCPUs (Intel Xeon).", "r²SCAN single point (10 atoms, 384 k-points): 46 s on 4 vCPUs (AMD EPYC).", "Together these used 13 vCPU-minutes."]}}